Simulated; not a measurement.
{"formula": "Ga4SnSb2Se", "space_group": "I-42m", "property": "point defect", "of": {"defect": "Ho on Ga's site"}, "method": {"name": "HSE06 supercell at one k-point, with the atoms held where r²SCAN+rVV10 left them after a search in PBEsol, and corrected for its size, with the 4f electrons of Ho held in the core, as many as Ho³⁺ has", "program": "VASP 6.6.1, with our DFT code for the band gap and the permittivities, and pydefect 0.10.1 for the correction", "known_error": "This sort of defect wasn't checked systematically, but donors' levels deeper than 0.1 eV were 0.3 eV from measured ones on average, and anion vacancies' 0.5 eV; any level at which the 4f shell of Ho gains or loses an electron is missing, and so is any charge that needs one."}, "notes": ["The 4f electrons of Ho are held in the core, so any band edge, level or trapping that they would bring is left out.", "An electron that might trap itself beside it wasn't sought. Only the nearest neighbours are listed, so longer bonds may be left out.", "The remaining notes are on the crystal's structure and ground state.", "The ground state's two gaps alone don't show whether spin–orbit coupling has inverted the bands.", "With spin–orbit coupling a gap in r²SCAN+rVV10 is usually too narrow, unless the bands are inverted, so it needn't be nearer the real one than the gap without."], "caution": "Some of these results are doubtful; see the notes after them.", "values": {"host_band_gap_eV": 0.67, "stable_charges": [0], "transition_levels": []}, "structure": {"cell": {"a": 6.032, "c": 12.081}, "sites": [["Ga", "8i", 0.2473, 0.2473, 0.3778], ["Sn", "2a", 0, 0, 0], ["Sb", "4d", 0, 0.5, 0.25], ["Se", "2b", 0, 0, 0.5]], "relaxed_in": "r²SCAN+rVV10", "starting_structure": "a calculated one from the Alexandria database"}, "ground_state": {"method": "r²SCAN+rVV10", "program": "our DFT code", "energy_above_hull_meV_per_atom": 47, "magnetic_order": "none"}, "notes_on_the_results": {"notes": ["Charges from +2 to −2 were calculated, in a supercell of 48 atoms whose images lie 11.3 Å apart. There, at one mean-value k-point, away from Γ, VASP relaxed 16 defect structures with PBEsol, and then, with r²SCAN+rVV10, the best at each charge that the defect held. A relaxation stops, often at its first step in the second functional, once it is predicted to gain under 4 meV more in the first or 8 meV in the second, and that gain is counted. One that runs out of steps may have up to 50 meV left. The size correction (after Kumagai and Oba) uses a static permittivity of 16.0 to 17.5 by axis, from our DFT code's perturbation theory with r²SCAN. That functional gives this crystal a direct gap of only 0.35 eV, so the permittivity is a rough one, from a coarse k-mesh that avoids the points of high symmetry.", "VASP then ran HSE06 on two of the defect's structures and on the perfect cell, with the atoms held. Those are the states that were stable in r²SCAN or might become so, and the hybrid hasn't tested any other charge. The valence-band top is the perfect cell's highest level, moved by r²SCAN's step from its k-point to the true top, and the gap of 0.7 eV is HSE06's by our DFT code. These values leave out spin–orbit coupling, which narrows the ground state's gap by 0.12 eV.", "The defect is neutral at every Fermi level, with no level found in the gap. No positive state was found to be stable in the gap (though the crossing (+2/0) lies only 0.07 eV inside the valence band). No negative state was found to be stable in the gap.", "Counting from the valence-band top, the study from r²SCAN+rVV10's energies, in the same gap, has no level in the gap.", "At a charge of 0, it has 1 Se at 2.74 Å, 2 Sb at 2.91 Å, 1 Ga at 3.14 Å and 1 Sn at 3.46 Å, where Ga had 1 Se at 2.57 Å, 1 Sn at 2.61 Å and 2 Sb at 2.63 Å, and lies 1.6 Å off the site, and one Sn atom has moved 0.7 Å towards the defect's site.", "The remaining notes are on the crystal's structure and ground state.", "In r²SCAN+rVV10, a gap as narrow as this crystal's is often half the real one, or less."]}, "run_times": {"this_property": ["Our DFT code, r²SCAN single point, 2 runs (8 atoms): 7 s (75 k-points) and 12 s (200 k-points) on 4 vCPUs (AMD EPYC).", "Our DFT code, r²SCAN single point with band energies, 4 runs (8 atoms, 5×5×5 k-mesh): from 6 s (bands at 4 k-points) to 19 s (bands at 70 k-points) on 4 vCPUs, summing to 44 s.", "Our DFT code, HSE06 single point with band energies (8 atoms, 75 k-points, bands at 2 k-points): 41 s on 16 vCPUs (AMD EPYC).", "Our DFT code, r²SCAN DFPT permittivity and Born charges with their ground state (8 atoms, 75 k-points): 9.6 min on 4 vCPUs (AMD EPYC 9R45).", "Our DFT code, r²SCAN DFPT Γ-point phonons with their ground state (8 atoms, 75 k-points): 12 min on 16 vCPUs (AMD EPYC).", "pydefect, finite-size charge corrections, 19 runs: 2 to 4 s each on 4 vCPUs, summing to 46 s.", "Its runs, timed or not, include those on the perfect crystal, and the semilocal search for the defect's structures."]}}